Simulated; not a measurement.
{"formula": "MgCr2Pd8", "space_group": "C2/m", "property": "electric field gradients and quadrupole couplings", "method": {"name": "r²SCAN", "program": "our DFT code", "known_error": "In our tests on 74 crystals, none a known magnet or with a U, 83 quadrupole couplings lay typically 10% from the measured ones, but small ones can be far off, and in four salts with nearly degenerate d orbitals Fe's Mössbauer splittings were mostly 1.6 to 3 times too large."}, "notes": ["The gradients are for atoms at rest. Vzz is the tensor's principal value of largest size. A coupling is the size of eQVzz/h, for the isotope's tabulated quadrupole moment Q (Stone, IAEA, INDC(NDS)-0833, 2021). A site's number counts its element's sites in the structure's order.", "The gradients are those of the magnetic state, whose order, uneven filling of the orbitals or slight distortion can give a site a gradient or an asymmetry that the structure's symmetry forbids. Where it makes a site's atoms differ, the largest is given. An NQR line leaves out the hyperfine field of that order, which would split it.", "The remaining notes are on the crystal's structure and ground state.", "r²SCAN puts the magnetic metals Cr, Fe and Co too low in energy beside many of their compounds, so one that has been made can seem unstable, most of all where that element is among its competing phases.", "A non-collinear magnetic order, of which none was calculated, may be lower.", "r²SCAN can give a metal moments that are too large, or that the real one lacks, and can choose the wrong order."], "caution": "Some of these results are doubtful; see the notes after them.", "structure": {"cell": {"a": 13.945, "b": 3.953, "c": 6.193, "beta": 106.26}, "sites": [["Mg", "2a", 0, 0, 0], ["Cr", "4i", 0.274, 0, 0.3588], ["Pd", "4i", 0.096, 0, 0.4608], ["Pd", "4i", 0.1816, 0, 0.9179], ["Pd", "4i", 0.3581, 0, 0.8059], ["Pd", "4i", 0.4548, 0, 0.2718]], "relaxed_in": "r²SCAN", "starting_structure": "a calculated one from the Alexandria database"}, "values": {"sites": {"Mg": {"Vzz_1e21_V_per_m2": -0.32, "asymmetry": 0.47, "Vzz_axis": "at 14° to its shortest bond (to Pd)", "isotope": "25Mg", "quadrupole_coupling_size_MHz": 1.56, "highest_NQR_line_MHz": 0.45}, "Cr": {"Vzz_1e21_V_per_m2": 1.3, "asymmetry": 0.59, "isotope": "53Cr", "quadrupole_coupling_size_MHz": 4.71, "highest_NQR_line_MHz": 2.49}, "Pd1": {"Vzz_1e21_V_per_m2": 3.16, "asymmetry": 0.4, "isotope": "105Pd", "quadrupole_coupling_size_MHz": 50.5, "highest_NQR_line_MHz": 14.7}, "Pd2": {"Vzz_1e21_V_per_m2": 2.66, "asymmetry": 0.67, "isotope": "105Pd", "quadrupole_coupling_size_MHz": 42.4, "highest_NQR_line_MHz": 11.9}, "Pd3": {"Vzz_1e21_V_per_m2": 4.4, "asymmetry": 1.0, "isotope": "105Pd", "quadrupole_coupling_size_MHz": 70.3, "highest_NQR_line_MHz": 18.6}, "Pd4": {"Vzz_1e21_V_per_m2": 2.55, "asymmetry": 0.28, "isotope": "105Pd", "quadrupole_coupling_size_MHz": 40.6, "highest_NQR_line_MHz": 12.0}}}, "ground_state": {"method": "r²SCAN", "program": "our DFT code", "energy_above_hull_meV_per_atom": 17, "magnetic_order": "antiferromagnetic"}, "notes_on_the_results": {"notes": ["The gradient at Pd1, Pd2, Pd3 and Pd4 is what is left of large parts that cancel. In our repeats of gradients over 0.3 × 10²¹ V/m² that passed our other checks, our DFT code's and VASP's sizes differed by over a quarter at 3 of 36 sites of Pd and 12 of 55 of Pt.", "At Cr, Pd1, Pd2, Pd3 and Pd4, a coarser mesh of k-points may change the gradient by up to a quarter, or by 0.04 × 10²¹ V/m² where it is small.", "Where the asymmetry is near 1, Vzz's sign and axis say little."]}, "run_times": {"this_property": ["Our DFT code, r²SCAN single point with electric field gradients, 2 runs (11 atoms, spin-polarised): 81 s (600 k-points) and 2.9 min (1,280 k-points) on 16 vCPUs (AMD EPYC)."]}}